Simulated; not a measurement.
{"formula": "Ni5Pd3", "space_group": "P4/mmm", "property": "orbital make-up of the electronic states", "method": {"name": "r²SCAN, with Löwdin's projections of the states", "program": "our DFT code", "known_error": "In our tests on 61 crystals, our DFT code and VASP agreed within 0.05 eV on a centre and 1 point on a share nine times in ten, but another choice of orbitals often changes a share by 10 to 60% of itself, and typically moves a centre by 0.1 eV, or by 0.3 for an early metal's d and 0.7 for a metal's p."}, "notes": ["Our DFT code projects the states on free atoms' orbitals, made orthogonal by Löwdin's method, and our own script averages over energy, so counts and shares are approximate.", "A shell's centre is the mean energy of the middle 80% of its filled states, over all its element's atoms, and its marks are the means around their 10% and 90% points. Its count includes its share of the bonds, so a formally empty shell has one too.", "Energies are from the Fermi level, and states are counted down to −12 eV. A shell may have gaps between its marks, so its centre is a mean and needn't be a level. Weight in a distant band can pull a mark far out, and the centre too.", "Densities of states are of both spins, and are converged to about 5%, except beside narrow peaks and in dips. Those at the Fermi level are averaged over about 0.1 eV, so beside a steep edge they take in its tail.", "The rest of the states lies in shells that aren't named, such as most elements' outer s, or in no orbital, as between the atoms. Most metals' empty p shells aren't projected on, so their neighbours' counts and shares take in part of that weight.", "The remaining notes are on the crystal's structure and ground state.", "r²SCAN can give a metal moments that are too large, or that the real one lacks, and can choose the wrong order."], "caution": "The crystal's structure or ground state is in some doubt; see the notes after the results.", "values": {"filled_shells": {"Ni 3d": {"electrons_per_atom": 8.8, "centre_eV": -2.22, "lower_mark_eV": -4.2, "upper_mark_eV": -0.7}, "Pd 4d": {"electrons_per_atom": 9.3, "centre_eV": -2.86, "lower_mark_eV": -5.0, "upper_mark_eV": -0.7}}, "states_at_the_fermi_level_per_eV_per_atom": 1.1, "mean_states_per_eV_per_atom_in_ranges_from_the_fermi_level": {"−1.5 to 0 eV": 1.9, "−0.3 to 0 eV": 1.19, "0 to 0.3 eV": 1.09, "0 to 1.5 eV": 0.61}, "shares_at_the_fermi_level_percent": {"Ni 3d": 69, "Pd 4d": 23, "the rest": 8}, "states_at_the_fermi_level_per_eV_per_atom_of_its_element": {"Ni 3d": 1.2, "Pd 4d": 0.68}}, "structure": {"cell": {"a": 2.633, "c": 14.163}, "sites": [["Ni", "1a", 0, 0, 0], ["Ni", "2g", 0, 0, 0.2229], ["Ni", "2h", 0.5, 0.5, 0.1129], ["Pd", "1b", 0, 0, 0.5], ["Pd", "2h", 0.5, 0.5, 0.3507]], "relaxed_in": "r²SCAN", "starting_structure": "a calculated one from the Alexandria database"}, "ground_state": {"method": "r²SCAN", "program": "our DFT code", "energy_above_hull_meV_per_atom": 48, "magnetic_order": "ferromagnetic", "kind_of_order_is_decided_in_this_method": false}, "notes_on_the_results": {"notes": ["Within 1.5 eV of the Fermi level the density of states, per eV and atom and averaged over about 0.1 eV, is highest (2.72) at −1.20 eV. Within 1.5 eV of the Fermi level it is lowest (0.26) at the upper end of that range.", "The remaining notes are on the crystal's structure and ground state.", "The magnetic order is undecided, since the lowest states are too close to rank with confidence."]}, "run_times": {"this_property": ["Our DFT code, r²SCAN single point with density of states (8 atoms, 507 k-points, 3,125-point k-mesh for the density of states, spin-polarised): 23 s on 16 vCPUs (AMD EPYC)."]}}